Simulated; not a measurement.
{"formula": "Na5CoF8", "space_group": "Cmmm", "property": "orbital make-up of the electronic states", "method": {"name": "r²SCAN+U (U = 2.3 eV on Co), with Löwdin's projections of the states", "program": "our DFT code", "known_error": "In our tests on eleven compounds of Cr to Ni, VASP's U, which acts on other orbitals than our DFT code's, gave the d states 1 to 9 points more of the valence edge, in one made the lowest empty state another band's, and moved the d states' centre up by up to 0.4 eV and the anion's p down by up to 0.6 in the five where those were compared, while another choice of orbitals often changes a share by 10 to 60% of itself."}, "notes": ["Our DFT code projects the states on free atoms' orbitals, made orthogonal by Löwdin's method, and our own script averages over energy, so counts and shares are approximate.", "A shell's centre is the mean energy of the middle 80% of its filled states, over all its element's atoms, and its marks are the means around their 10% and 90% points. Its count includes its share of the bonds, so a formally empty shell has one too.", "What a shell has below the lowest energy that is counted, as in the 2s bands of N, O and F, is left out, so its count can be short.", "Energies are from the valence-band top, and states are counted down to −12 eV. A shell may have gaps between its marks, so its centre is a mean and needn't be a level. Weight in a distant band can pull a mark far out, and the centre too.", "The U lowers the filled states of the shell that it acts on and raises the empty ones, so these figures depend on its size.", "The shares of the highest filled and the lowest empty state are means over any states that are degenerate with them. Those within 0.3 eV can differ, since a flatter band nearby can outweigh that state.", "The rest of the states lies in shells that aren't named, such as most elements' outer s, or in no orbital, as between the atoms. Most metals' empty p shells aren't projected on, so their neighbours' counts and shares take in part of that weight.", "The remaining notes are on the crystal's structure and ground state.", "In our tests on five chlorides and bromides, the gap in r²SCAN with a U was up to 1.5 eV too narrow. We have tested no fluoride, whose gap may be several eV too narrow.", "r²SCAN+U can choose the wrong magnetic order, or give one to a crystal that really has none."], "caution": "The crystal's structure or ground state is in some doubt; see the notes after the results.", "values": {"filled_shells": {"Co 3d": {"electrons_per_atom": 6.6, "centre_eV": -4.2, "lower_mark_eV": -6.1, "upper_mark_eV": -0.2}, "F 2p": {"electrons_per_atom": 5.8, "centre_eV": -1.57, "lower_mark_eV": -3.2, "upper_mark_eV": -0.4}}, "shares_within_0.3_eV_of_the_valence_band_top_percent": {"F 2p": 65, "Co 3d": 34, "the rest": 1}, "shares_within_0.3_eV_of_the_conduction_band_bottom_percent": {"Co 3d": 87, "F 2p": 13, "the rest": 1}, "shares_of_the_highest_filled_state_percent": {"F 2p": 75, "Co 3d": 24, "the rest": 1}, "shares_of_the_lowest_empty_state_percent": {"Co 3d": 84, "F 2p": 15, "the rest": 1}, "other_spins_edge_below_the_valence_band_top_eV": 0.06, "other_spins_edge_above_the_conduction_band_bottom_eV": 4.16, "top_and_bottom_have_opposite_spins": true}, "structure": {"cell": {"a": 6.462, "b": 9.232, "c": 6.528}, "sites": [["Na", "2a", 0, 0, 0], ["Na", "8m", 0.25, 0.25, 0.2429], ["Co", "2d", 0, 0, 0.5], ["F", "4i", 0, 0.2369, 0], ["F", "4j", 0, 0.2128, 0.5], ["F", "8o", 0.2013, 0, 0.2872]], "relaxed_in": "r²SCAN+U (U = 2.3 eV on Co)", "starting_structure": "a calculated one, made by putting other elements into a structure from the Materials Project or the Crystallography Open Database and relaxing it with the learned potential PET-OMat"}, "ground_state": {"method": "r²SCAN+U", "program": "our DFT code", "energy_above_hull_meV_per_atom": 33, "magnetic_order": "ferromagnetic", "kind_of_order_is_decided_in_this_method": false}, "notes_on_the_results": {"notes": ["The remaining notes are on the crystal's structure and ground state.", "The magnetic order is undecided, since the lowest states are too close to rank with confidence.", "The electrons with a U may settle in several states, and this is the lowest that a search found in this cell."]}, "run_times": {"this_property": ["Our DFT code, r²SCAN+U single point with density of states (14 atoms, 100 k-points, 1,089-point k-mesh for the density of states, spin-polarised): 17 s on 16 vCPUs (AMD EPYC)."]}}